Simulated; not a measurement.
{"formula": "AgBiZrS4", "space_group": "Imma", "property": "band gap", "method": {"name": "HSE06, without phonons or spin–orbit coupling, but for the values that name the coupling", "program": "dft", "known_error": "In our tests on nine compounds of Cu with an early transition metal, HSE06 was usually too wide, by 0.3 eV on average, and in two such oxides of Ag it was within 0.25."}, "notes": ["The change that spin–orbit coupling makes to the gap is from HSE06 made self-consistent with it.", "Coordinates of k are in the reciprocal axes of the conventional cell."], "structure": {"cell": {"a": 7.638, "b": 7.91, "c": 11.264}, "sites": [["Ag", "4e", 0, 0.25, 0.6313], ["Bi", "4a", 0, 0, 0], ["Zr", "4c", 0.25, 0.25, 0.25], ["S", "8h", 0, 0.0256, 0.2476], ["S", "8i", 0.2458, 0.25, 0.477]], "relaxed_in": "r²SCAN", "starting_structure": "a calculated one from the Alexandria database"}, "values": {"band_gap_eV": 1.36, "gap_type": "indirect", "valence_top_at": "zone-boundary point k = (0, 0, 1)", "conduction_bottom_at": "Γ", "least_direct_gap_eV": 1.49, "least_direct_gap_at": "zone-boundary point k = (0, 0, 1)", "band_gap_with_spin_orbit_eV": 1.32, "least_direct_gap_with_spin_orbit_eV": 1.44}, "ground_state": {"method": "r²SCAN", "program": "dft", "energy_above_hull_meV_per_atom": 0, "band_gap_eV": 0.92, "band_gap_with_spin_orbit_eV": 0.88, "magnetic_order": "none"}, "run_times": {"this_property": ["HSE06 single point with band energies (14 atoms, 48 k-points, bands at 1 k-point): 35 s on 16 vCPUs (AMD EPYC).", "HSE06 single point (14 atoms, 16 k-points): 12 s on 16 vCPUs (AMD EPYC).", "HSE06+SOC single point (14 atoms, 16 k-points): 71 s on 16 vCPUs (AMD EPYC).", "Together these used 31 vCPU-minutes."]}}